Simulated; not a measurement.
{"formula": "Mg2BiH", "space_group": "Pnma", "property": "effective masses", "method": {"name": "r²SCAN without spin–orbit coupling or phonons, as the bare bands' conductivity masses, averaged over each edge's carriers at 300 K", "program": "The DFT code and BoltzTraP2 26.3.1", "known_error": "Without spin–orbit coupling, masses in compounds of Tl, Pb, Bi, Po or At can be far off, and in our tests on two lead chalcogenides were about four times the measured ones or more."}, "notes": ["A carrier's mass is the harmonic mean over directions.", "The distance to the next band is the least at one k-point, among the states within 0.1 eV of the edge.", "Spin–orbit coupling on its heavy atoms can change the masses markedly.", "Coordinates of k are in the reciprocal axes of the conventional cell.", "The remaining notes are on the crystal's structure and ground state.", "Without spin–orbit coupling, the gap in r²SCAN of a compound of Pb, Bi or Po can be far wider than the real one, as it is in PbTe and Bi₂Te₃.", "With spin–orbit coupling a gap in r²SCAN is usually too narrow, so it needn't be nearer the real one than the gap without."], "values": {"electron_mass_mₑ": 0.33, "electron_masses_by_direction_mₑ": {"along b": 0.23, "along a": 0.42, "along c": 0.44}, "electron_density_of_states_mass_mₑ": 0.4, "effective_density_of_conduction_states_at_300_K_per_cm3": 6.4e+18, "conduction_bottom_at": "Γ", "distance_to_the_next_conduction_band_eV": 0.27, "hole_mass_mₑ": 0.3, "hole_masses_by_direction_mₑ": {"along a": 0.15, "along c": 0.49, "along b": 0.7}, "hole_density_of_states_mass_mₑ": 0.59, "effective_density_of_valence_states_at_300_K_per_cm3": 1.1e+19, "valence_top_at": "near k = (0.13, 0, 0)", "distance_to_the_next_valence_band_eV": 0.0}, "structure": {"cell": {"a": 8.346, "b": 5.829, "c": 6.607}, "sites": [["Mg", "4a", 0, 0, 0], ["Mg", "4c", 0.1067, 0.25, 0.4411], ["Bi", "4c", 0.3036, 0.25, 0.8284], ["H", "4c", 0.4894, 0.25, 0.3171]], "relaxed_in": "r²SCAN", "starting_structure": "a calculated one from the Alexandria database"}, "ground_state": {"method": "r²SCAN", "program": "dft", "energy_above_hull_meV_per_atom": 30, "magnetic_order": "none"}, "run_times": {"this_property": ["r²SCAN single point with band energies, 6 runs (16 atoms, 36 k-points): from 13 s (bands at 39 k-points) to 22 s (bands at 320 k-points) on 16 vCPUs, summing to 99 s.", "BoltzTraP2, band interpolation and Boltzmann transport (16 atoms, 7 bands, 726 irreducible k-points): 14 s on 4 vCPUs (Intel Xeon).", "Together these used 27 vCPU-minutes."]}}